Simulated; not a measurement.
{"series": "MoO(acac)2(OH)* (acac is acetylacetonate, C5H7O2), on the clean faces of conductors", "what_changes": "the face", "about": "These values are gathered from the members' own records, and the series may have further members that aren't given here. A pair of members is compared in the methods that have both. The methods disagree on it if two put it in opposite orders, each by more than any stated margin, and it's otherwise too close to tell if one is within that margin. Signs are counted likewise. A percentage is null where the mean size is within the margin. Agreement between methods doesn't show that they're right.", "quantities": [{"quantity": "the energy of Mo(solid) + 10 CH4(g) + 6 H2O(g) → MoO(acac)2(OH)* + 18.5 H2(g), in eV", "methods_and_checks": ["Plane-wave PAW DFT. rev-vdW-DF2 made the structures and vibrations, from starts that learned potentials proposed, and r²SCAN+rVV10, optB88-vdW and RPBE are single points on those structures. optB88-vdW is close kin to rev-vdW-DF2, so their agreement shows little, and RPBE has no dispersion, so it binds large fragments too weakly. A star marks what is adsorbed. Each fragment is alone in its cell on a clean face, where a film that grows is crowded and rough. Energies are electronic, with no zero-point energy unless they say so. Against 9 binding energies of H, O and small molecules on Ru, Rh and Ir, derived from measurements, the mean absolute error was 0.33 eV (29% of the mean size) in rev-vdW-DF2, 0.49 (43%) in r²SCAN+rVV10, 0.33 (29%) in optB88-vdW and 0.29 (25%) in RPBE. In rev-vdW-DF2, all of them were too strong. RPBE's error is mostly that of NH₃ and two alkanes, which it binds too weakly or not at all. In rev-vdW-DF2, 7 differences between them of over 0.2 eV (0.61 on average) were 25% off, and 100% had the right sign. So rev-vdW-DF2 missed our pass mark (0.2 eV and 25%, with differences under 50% off and 85% right in sign). Trends between faces are barely tested. No measured case had a halogen, a precursor or a large ligand, or was on Mo or a compound. In all 26 whole reactions that were checked against tabulated enthalpies (of metal halides, carbonyls and RuO₄), all four methods put the way from the gaseous precursor to the film too far uphill, by a mean 1.6 to 1.9 eV a molecule (47% to 57% of the mean size). Their spread doesn't show this error, and how it's shared among the steps is unknown."], "members": [{"member": "Mo(110)", "note": "In DFT 1 of its 4 starts didn't stay whole, and the lowest of those became Mo(acac)2(OH)* + O*, so this minimum may be a high and short-lived one, whose energy is no guide to how strongly the face binds it.", "rev-vdW-DF2": 3.72, "r²SCAN+rVV10": 4.38, "optB88-vdW": 3.45, "RPBE": 10.09}, {"member": "Mo(111)", "rev-vdW-DF2": 2.36, "r²SCAN+rVV10": 2.83, "optB88-vdW": 1.98, "RPBE": 8.52}, {"member": "Mo(321)", "rev-vdW-DF2": 2.58, "r²SCAN+rVV10": 3.12, "optB88-vdW": 2.24, "RPBE": 8.51}], "agreement": {"margin": 0.05, "all methods but RPBE": {"on_each_member's_sign": {"agree": 3, "disagree": 0}, "on_each_pair's_order": {"agree": 3, "disagree": 0}}, "all methods": {"on_each_member's_sign": {"agree": 3, "disagree": 0}, "on_each_pair's_order": {"agree": 2, "disagree": 0, "too_close_to_tell": 1}}, "r²SCAN+rVV10 against rev-vdW-DF2": {"on_each_member's_sign": {"agree": 3, "disagree": 0}, "on_each_pair's_order": {"agree": 3, "disagree": 0}, "mean_difference": 0.557, "mean_absolute_difference_as_percent_of_the_mean_size": 19.3, "mean_absolute_difference_in_changes_between_members_as_percent_of_their_mean_size": 14.0}, "optB88-vdW against rev-vdW-DF2": {"on_each_member's_sign": {"agree": 3, "disagree": 0}, "on_each_pair's_order": {"agree": 3, "disagree": 0}, "mean_difference": -0.33, "mean_absolute_difference_as_percent_of_the_mean_size": 11.4, "mean_absolute_difference_in_changes_between_members_as_percent_of_their_mean_size": 8.1}, "RPBE against rev-vdW-DF2": {"on_each_member's_sign": {"agree": 3, "disagree": 0}, "on_each_pair's_order": {"agree": 2, "disagree": 0, "too_close_to_tell": 1}, "mean_difference": 6.15, "mean_absolute_difference_as_percent_of_the_mean_size": 213.2, "mean_absolute_difference_in_changes_between_members_as_percent_of_their_mean_size": 32.4}}}]}